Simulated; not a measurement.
{"formula": "CsEu(CO3)2", "space_group": "C2/c", "property": "magnetic ordering temperature, exchange couplings and magnons", "method": {"name": "r²SCAN+U (U = 5.4 eV on Eu) linear response, with a classical Monte Carlo", "program": "The DFT code and UppASD 6.0.2", "known_error": "Our tests had too few crystals with such spins to give its error."}, "notes": ["These values belong to the calculated collinear order, which may well not be the real one, and another order would have others.", "The spins are turned slightly, with all the electrons free to relax, and the energy is mapped on E = −Σ J e·e over pairs of unit vectors, so a positive J favours parallel spins.", "The response is on a k-mesh of 63 points, with 212 empty bands and a smearing of 0.05 eV.", "The Curie–Weiss temperature is much rougher than an ordering temperature, and can have the wrong sign where couplings compete.", "With the same couplings, quantum spins S would have mean-field and Curie–Weiss temperatures (S + 1)/S times as large as these classical ones.", "The model leaves out the spins' dipolar energy, which matters where they order at a few kelvin.", "With a U the couplings and magnons may still be too strong. Classical spins order too low, which can hide that in the temperature.", "The remaining notes are on the crystal's structure and ground state.", "r²SCAN puts Eu's filled 4f levels too high, which narrows the gap of a compound of divalent Eu or closes it, and its volume can be 5% too small. It also binds trivalent Eu too weakly, by about 0.6 eV for each Eu atom beyond its usual error, in our test against measurement.", "Beside the open 4f shell of trivalent Ce, Eu or Yb, the gap in r²SCAN usually opens at the 4f levels, and was 4 to 8 times too narrow in our tests on five oxides.", "r²SCAN can choose the wrong magnetic order, or give one to a crystal that really has none."], "caution": "Some of these results are doubtful; see the notes after them.", "structure": {"cell": {"a": 9.147, "b": 9.419, "c": 7.469, "beta": 111.31}, "sites": [["Cs", "4e", 0, 0.098, 0.25], ["Eu", "4e", 0, 0.5978, 0.25], ["C", "8f", 0.2186, 0.3735, 0.2392], ["O", "8f", 0.085, 0.3778, 0.0969], ["O", "8f", 0.177, 0.2187, 0.7492], ["O", "8f", 0.2406, 0.4676, 0.3713]], "relaxed_in": "r²SCAN", "starting_structure": "a guess, made by putting other elements into another crystal's structure, and relaxing or resizing it with learned potentials"}, "values": {"curie_temperature_K": null}, "ground_state": {"method": "r²SCAN", "program": "dft", "energy_above_hull_meV_per_atom": 0, "magnetic_order": "ferromagnetic", "kind_of_order_is_decided_in_this_method": false}, "notes_on_the_results": {"notes": ["None of the figures below is given as a value, since its Eu has the moment of the trivalent ion, whose real orbital moment cancels its spin, so that the real crystal may lack the model's spins on Eu.", "In this calculation it is an insulator. Its spins are Eu 6.00 μB, with what they induce around them.", "The chief couplings in meV, each with the first atom's number of such neighbours: Eu–Eu +0.07 (2 at 4.16 Å), +0.03 (2 at 5.54 Å), +0.01 (4 at 6.56 Å).", "All of one atom's couplings add up to: Eu +0.26 meV. The model fades them out between 7 and 14 Å, and each sum is of the faded ones, though the chief couplings are given whole.", "In the model this order is stable against every small turn, so no spiral, canting or other order lies lower.", "In a classical Monte Carlo (UppASD) it orders at 0.70 K, against 1.0 K in mean field. The Curie–Weiss temperature is +1.0 K for these classical spins.", "Magnons, by UppASD's linear spin-wave theory without anisotropy: their band is 0.14 meV wide, and the stiffness D of ħω = Dq² is 0.38 meV Å². That is an exchange stiffness A of 0.01 pJ/m.", "In our tests this response put near neighbours' couplings up to about 4 meV too far in favour of the order that it started from. With couplings as weak as these, that can decide whether the order is stable, and raise its temperature and its magnons' energies and speeds.", "The remaining notes are on the crystal's structure and ground state.", "Its Eu has a moment of about 6 μB, which marks it as trivalent, or nearly so. The real trivalent ion has no moment in its ground state, since its orbital moment, which is left out here, cancels its spin. r²SCAN also puts its one empty majority-spin 4f level at or just above the Fermi level, which closes any real gap or makes it far too narrow.", "The magnetic order is undecided, since the lowest states are too close to rank with confidence.", "The gap depends on the order: in r²SCAN and on the same k-points, another state, with opposed spins and no net moment, has a gap that is 0.07 eV wider."]}, "run_times": {"this_property": ["r²SCAN+U single point (20 atoms, 48 k-points, spin-polarised, light settings): 10 s on 16 vCPUs (Intel Xeon).", "r²SCAN+U single point with exchange couplings (20 atoms, 63 k-points, spin-polarised): 2.9 min on 16 vCPUs (AMD EPYC).", "UppASD, classical Heisenberg Monte Carlo temperature scan with the model's ground state and spin waves (2 spins and 78 couplings per cell, supercells of some thousands of spins): 14 s on 16 vCPUs (Intel Xeon).", "Together these used 52 vCPU-minutes."]}}